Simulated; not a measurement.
{"molecule": "BCl(NMe3)", "what": "How chloro(trimethylamine)boron ionises, takes up an electron and breaks into ions, in the gas", "formula": "C3H9BClN", "ligands": {"NMe3": "trimethylamine"}, "about": "Each species is calculated as one molecule in vacuum, in its lowest form found. Molecules are chosen to fill series, and some have never been made.", "series": ["The ions of MCl(NMe3), in the gas", "The ions of B(NMe3)X, in the gas", "The ions of BClL (L neutral), in the gas", "The ions of BClₙ(NMe3), in the gas", "Ions by the loss of Cl from MCl(NMe3), in the gas", "Ions by the loss of X from B(NMe3)X, in the gas", "Ions by the loss of Cl from BClL (L neutral), in the gas", "Ions by the loss of Cl from BClₙ(NMe3), in the gas", "Ions by the loss of NMe3 from MCl(NMe3), in the gas", "Ions by the loss of NMe3 from B(NMe3)X, in the gas", "Ions by the loss of L from BClL (L neutral), in the gas", "Ions by the loss of NMe3 from BClₙ(NMe3), in the gas"], "method": {"program": "PySCF 2.15.1, with density fitting. Our own code converges most of its orbitals, by direct minimisation, moves the atoms, and does some of its sums in a faster order.", "structures": "Relaxed in ωB97X-D3(BJ) and def2-TZVP (def2-SVP on C and H past 12 atoms), with core potentials beyond Kr, and with diffuse s and p functions for an anion. Differences of its forces gave the harmonic vibrations. Hirshfeld's charges and spins rest on spherical, spin-restricted Hartree–Fock atoms in their ground configurations, with fractional fillings.", "search": "A neutral's shapes, conformers and spins were searched with the learned potential OrbMol-v2, and then with DFT. Each ion was relaxed in its likely spins, first in def2-SVP, from the neutral's structure, from forms that the potential proposed and, with up to 8 atoms, from stretched and bent ones. It's the lowest form that any start reached, even if its bonds changed. Other isomers weren't searched for, and may lie lower.", "energies": "Differences of single points on those structures, with all electrons and scalar relativity (X2C), in x2c-TZVPPall with diffuse s, p and d functions (on H, x2c-TZVPall with a diffuse s). Each electronic state is the lowest found in ωB97X-D3(BJ), and the other methods start from it. Open shells are unrestricted, and so is a singlet where that was found to lower it. The main method is ωB97M-V, whose VV10 term is added after convergence, and B2GP-PLYP is a double hybrid. Each species has the spin that is lowest in ωB97M-V, unless all three other functionals put another lower. PBE0, and r²SCAN more so, tend to spread a hole or an extra electron too widely, which makes such ions too stable. An anion counts only if it holds its electron, in ωB97M-V and at its own structure, since the energy of one that doesn't depends on the basis.", "CCSD(T)": "On BHandHLYP's determinant of the same state, in x2c-QZVPPall with diffuse s to f functions (on H, x2c-TZVPPall with diffuse s and p). The empty orbitals are cut to the natural ones with fillings over about 10⁻⁴, and MP2 adds the rest. The valence is correlated, with the outer core of groups 1 to 12 and the filled d shell of groups 13 and 14. It isn't extrapolated to a complete basis.", "shared_terms": "Every method's value includes the same spin–orbit shift, from two-component X2C with Boettger's screening, in a split-valence basis, with 30% exact and 70% non-collinear Slater exchange, whose spin part is scaled where a transition metal's spin would otherwise change. In tests that scaling itself lowered a state by up to 0.14 eV (2% of an ionisation energy), and which states had it isn't recorded. The shift can also miss much of a degenerate level's lowering, which matters most in small radicals of heavy metals. Adiabatic values and thresholds are for 0 K, with the same unscaled zero-point energies. Vertical ones have none. An affinity is positive where the anion lies below the neutral.", "neutrals_whose_search_was_refined_in_PBE0-D3(BJ)_in_dft": ["BCl", "NMe3"]}, "checks_against_measurements": ["On 58 measured vertical ionisation energies of main-group molecules (all closed-shell, and mostly halides, hydrides and organics), ωB97M-V is off by a mean of 0.14 eV (1.3%), which passes the limit of 3% that was set beforehand, as do its trends. It had no case like this one, so this counts as unchecked.", "On 34 measured adiabatic ionisation energies of main-group molecules (mostly small hydrides, halides and alkyls, and none of Ga, In, Sn or Zn), ωB97M-V is off by a mean of 0.16 eV (1.6%), which passes the limit of 3% that was set beforehand, as do its trends. It had no case like this one, so this counts as unchecked.", "On 16 measured thresholds of dissociative ionisation (of halomethanes, three hydrides and three carbonyls), ωB97M-V is off by a mean of 0.25 eV (2.1%), which passes the limit of 3% that was set beforehand, as do its trends. It had no case like this one, so this counts as unchecked.", "Vertical affinities and the other thresholds have no check of their own."], "check_of_the_search": "120 of these molecules, of up to 25 atoms, were drawn at random and calculated again from other starts, with twice the search. Of 63 main-group ones, 59 kept their ionisation energies and adiabatic affinity within 0.05 eV (about 0.5% of an ionisation energy), and in 1 a value changed by over 0.2 eV or only one search found the ion. Of 57 with a transition metal, 54 kept their ionisation energies and adiabatic affinity within 0.05 eV (about 0.5% of an ionisation energy), and in none a value changed by over 0.2 eV or only one search found the ion.", "check_in_a_second_code": "Psi4 1.11 repeated ωB97M-V's single points for 56 small molecules drawn at random, from its own first guess and with no search for the electronic state. Of 99 adiabatic ionisation energies and affinities, 88 agree within 0.02 eV (about 0.2% of an ionisation energy, or 1% of an affinity), and 9 differ by over 0.1 eV. In 8 of those Psi4's total energies are the higher, as they would be if it stopped in a higher state. The median difference is 0.3 meV. ", "ionisation": {"vertical_ionisation_energy": {"eV": {"ωB97M-V": 6.79, "PBE0-D3(BJ)": 6.54, "r²SCAN-D4": 6.44, "B2GP-PLYP-D3(BJ)": 6.59, "CCSD(T)": 6.82}, "agreement": "They agree on its sign, and span 0.38 eV (6% of ωB97M-V's).", "of_which_eV": {"spin–orbit": 0.0}}, "adiabatic_ionisation_energy": {"eV": {"ωB97M-V": 6.06, "PBE0-D3(BJ)": 5.78, "r²SCAN-D4": 5.72, "B2GP-PLYP-D3(BJ)": 5.83, "CCSD(T)": 6.1}, "agreement": "They agree on its sign, and span 0.38 eV (6% of ωB97M-V's).", "of_which_eV": {"zero-point": 0.04, "spin–orbit": 0.0}}, "the_ion's_relaxation_from_the_neutral's_structure_in_ωB97M-V_eV": -0.78, "the_orbital_that_is_emptied_in_ωB97M-V": {"percent_on": {"B 2s": 42, "B 2p": 33, "Cl 3p": 9, "beyond the free atoms' filled and partly filled shells": 5}, "rms_radius_Å": 1.6, "without_that_electron_it_is_a": "doublet"}}, "attachment": {"notes": ["At the neutral's structure, BCl(NMe3)⁻ isn't bound in these calculations, so no vertical affinity is given.", "The lowest form found of BCl(NMe3)⁻ doesn't hold its electron in ωB97M-V.", "With its dipole of 6.2 D in ωB97M-V, the neutral probably does hold an electron at its own structure, in a diffuse orbital, by up to a few tenths of an eV."]}, "breaking": {"a_threshold_is": "The least energy that an electron has to bring, for two parts at rest in their lowest forms. An ion can appear later than that, since no barrier or rate of breaking is calculated, and attachment happens only at the molecule's resonances, which aren't calculated either. A negative threshold means that the step gives out energy. To break a bond into neutrals or an ion pair, an electron usually has to excite the molecule first, which can take several eV more than the energy given. Only the breaks that are listed were calculated, and another, such as one within a ligand or the loss of H2 or HX, may need less.", "breaks": [{"parts": [{"species": "B(NMe3)", "name": "(trimethylamine)boron", "spins": {"B(NMe3)": "doublet", "B(NMe3)⁺": "singlet"}, "in_ωB97M-V_eV": {"adiabatic ionisation energy": 5.05}, "notes": ["The lowest form found of B(NMe3)⁻ doesn't hold its electron in ωB97M-V."]}, {"species": "Cl", "name": "chlorine atom", "spins": {"Cl": "doublet", "Cl⁺": "triplet", "Cl⁻": "singlet"}, "in_ωB97M-V_eV": {"adiabatic ionisation energy": 12.99, "adiabatic electron affinity": 3.59}}], "thresholds": [{"bond dissociation energy at 0 K": "BCl(NMe3) → B(NMe3) + Cl", "eV": {"ωB97M-V": 4.94, "PBE0-D3(BJ)": 4.79, "r²SCAN-D4": 4.78, "B2GP-PLYP-D3(BJ)": 4.78, "CCSD(T)": 4.84}, "agreement": "They agree on its sign, and span 0.16 eV (3% of ωB97M-V's).", "of_which_eV": {"zero-point": -0.09, "spin–orbit": -0.04}}, {"dissociative ionisation": "e⁻ + BCl(NMe3) → B(NMe3)⁺ + Cl + 2 e⁻", "eV": {"ωB97M-V": 10.0, "PBE0-D3(BJ)": 10.13, "r²SCAN-D4": 10.22, "B2GP-PLYP-D3(BJ)": 9.94, "CCSD(T)": 9.95}, "agreement": "They agree on its sign, and span 0.28 eV (3% of ωB97M-V's).", "of_which_eV": {"zero-point": -0.08, "spin–orbit": -0.04}, "dissociation_energy_of_BCl(NMe3)⁺_into_these_in_ωB97M-V_eV": 3.94}, {"dissociative ionisation": "e⁻ + BCl(NMe3) → B(NMe3) + Cl⁺ + 2 e⁻", "eV": {"ωB97M-V": 17.93, "PBE0-D3(BJ)": 17.76, "r²SCAN-D4": 17.8, "B2GP-PLYP-D3(BJ)": 17.67, "CCSD(T)": 17.74}, "agreement": "They agree on its sign, and span 0.26 eV (1% of ωB97M-V's).", "of_which_eV": {"zero-point": -0.09, "spin–orbit": -0.01}, "dissociation_energy_of_BCl(NMe3)⁺_into_these_in_ωB97M-V_eV": 11.87}, {"dissociative attachment": "e⁻ + BCl(NMe3) → B(NMe3) + Cl⁻", "eV": {"ωB97M-V": 1.36, "PBE0-D3(BJ)": 1.27, "r²SCAN-D4": 1.2, "B2GP-PLYP-D3(BJ)": 1.27, "CCSD(T)": 1.31}, "agreement": "They agree on its sign, and span 0.16 eV (12% of ωB97M-V's).", "of_which_eV": {"zero-point": -0.09, "spin–orbit": 0.0}}, {"ion pair": "e⁻ + BCl(NMe3) → B(NMe3)⁺ + Cl⁻ + e⁻", "eV": {"ωB97M-V": 6.41, "PBE0-D3(BJ)": 6.61, "r²SCAN-D4": 6.65, "B2GP-PLYP-D3(BJ)": 6.43, "CCSD(T)": 6.43}, "agreement": "They agree on its sign, and span 0.24 eV (4% of ωB97M-V's).", "of_which_eV": {"zero-point": -0.08, "spin–orbit": 0.0}}]}, {"parts": [{"species": "BCl", "name": "boron monochloride", "spins": {"BCl": "singlet", "BCl⁺": "doublet", "BCl⁻": "doublet"}, "in_ωB97M-V_eV": {"adiabatic ionisation energy": 9.94, "adiabatic electron affinity": -0.13}}, {"species": "NMe3", "name": "trimethylamine", "spins": {"NMe3": "singlet", "NMe3⁺": "doublet"}, "in_ωB97M-V_eV": {"adiabatic ionisation energy": 7.72}, "notes": ["No form of NMe3⁻ was found that holds its electron and lies less than 1 eV above NMe3, in ωB97X-D3(BJ) and without zero-point energy."]}], "thresholds": [{"bond dissociation energy at 0 K": "BCl(NMe3) → BCl + NMe3", "eV": {"ωB97M-V": 0.51, "PBE0-D3(BJ)": 0.62, "r²SCAN-D4": 0.63, "B2GP-PLYP-D3(BJ)": 0.55, "CCSD(T)": 0.54}, "agreement": "They agree on its sign, and span 0.12 eV (24% of ωB97M-V's).", "of_which_eV": {"zero-point": -0.11, "spin–orbit": 0.0}}, {"dissociative ionisation": "e⁻ + BCl(NMe3) → BCl⁺ + NMe3 + 2 e⁻", "eV": {"ωB97M-V": 10.44, "PBE0-D3(BJ)": 10.33, "r²SCAN-D4": 10.18, "B2GP-PLYP-D3(BJ)": 10.29, "CCSD(T)": 10.54}, "agreement": "They agree on its sign, and span 0.36 eV (3% of ωB97M-V's).", "of_which_eV": {"zero-point": -0.09, "spin–orbit": 0.0}, "dissociation_energy_of_BCl(NMe3)⁺_into_these_in_ωB97M-V_eV": 4.39}, {"dissociative ionisation": "e⁻ + BCl(NMe3) → BCl + NMe3⁺ + 2 e⁻", "eV": {"ωB97M-V": 8.23, "PBE0-D3(BJ)": 8.19, "r²SCAN-D4": 8.09, "B2GP-PLYP-D3(BJ)": 8.26, "CCSD(T)": 8.36}, "agreement": "They agree on its sign, and span 0.27 eV (3% of ωB97M-V's).", "of_which_eV": {"zero-point": -0.16, "spin–orbit": 0.0}, "dissociation_energy_of_BCl(NMe3)⁺_into_these_in_ωB97M-V_eV": 2.18}, {"dissociative attachment": "e⁻ + BCl(NMe3) → BCl⁻ + NMe3", "eV": {"ωB97M-V": 0.64, "PBE0-D3(BJ)": 0.51, "r²SCAN-D4": 0.43, "B2GP-PLYP-D3(BJ)": 0.62, "CCSD(T)": 0.67}, "agreement": "They agree on its sign, and span 0.24 eV (38% of ωB97M-V's).", "of_which_eV": {"zero-point": -0.13, "spin–orbit": 0.0}}, {"ion pair": "e⁻ + BCl(NMe3) → BCl⁻ + NMe3⁺ + e⁻", "eV": {"ωB97M-V": 8.36, "PBE0-D3(BJ)": 8.07, "r²SCAN-D4": 7.9, "B2GP-PLYP-D3(BJ)": 8.32, "CCSD(T)": 8.49}, "agreement": "They agree on its sign, and span 0.59 eV (7% of ωB97M-V's).", "of_which_eV": {"zero-point": -0.18, "spin–orbit": 0.0}}]}], "notes": ["In ωB97M-V the lowest dissociative ionisation here is e⁻ + BCl(NMe3) → BCl + NMe3⁺ + 2 e⁻, at 8.23 eV. It's the lowest in the other methods too.", "In ωB97M-V the lowest dissociative attachment here is e⁻ + BCl(NMe3) → BCl⁻ + NMe3, at 0.64 eV. It's the lowest in the other methods too."]}, "structures": [{"species": "BCl(NMe3)", "spin": "singlet", "spins_relaxed": ["singlet", "triplet"], "starts_relaxed": {"by the learned potential": 46, "by DFT": 2}, "in_ωB97X-D3(BJ)": {"parts": [{"part": "B", "count": 1, "Hirshfeld_charge_e": -0.2}, {"part": "Cl", "count": 1, "distances_Å": {"B–Cl": 1.823}, "Hirshfeld_charge_e": -0.15}, {"part": "NMe3", "count": 1, "distances_Å": {"B–N": 1.719}, "Hirshfeld_charge_e": 0.35}], "angles_degrees": {"Cl–B–N": [103]}, "zero_point_energy_eV": 3.461, "atoms_Å": "B 0.000 0.000 0.000; Cl -1.550 -0.606 -0.745; C -1.461 1.115 1.870; N -0.500 1.442 0.792; C -1.075 2.412 -0.167; C 0.735 2.006 1.386; H -2.406 0.782 1.426; H -1.628 1.997 2.507; H -1.041 0.297 2.474; H -2.029 2.029 -0.545; H -0.376 2.528 -1.008; H -1.224 3.386 0.326; H 0.498 2.937 1.928; H 1.173 1.262 2.062; H 1.457 2.198 0.582"}}, {"species": "BCl(NMe3)⁺", "spin": "doublet", "⟨S²⟩_in_ωB97M-V": 0.75, "starts_relaxed": {"by the learned potential": 20, "by DFT": 2}, "in_ωB97X-D3(BJ)": {"parts": [{"part": "B", "count": 1, "Hirshfeld_charge_e": 0.21, "Hirshfeld_spin": 0.74}, {"part": "Cl", "count": 1, "distances_Å": {"B–Cl": 1.685}, "Hirshfeld_charge_e": 0.08, "Hirshfeld_spin": 0.12}, {"part": "NMe3", "count": 1, "distances_Å": {"B–N": 1.533}, "Hirshfeld_charge_e": 0.71, "Hirshfeld_spin": 0.14}], "angles_degrees": {"Cl–B–N": [124]}, "zero_point_energy_eV": 3.503, "atoms_Å": "B 0.000 0.000 0.000; Cl 0.244 -1.507 0.714; C -1.207 1.082 1.923; N -0.231 1.290 0.796; C -0.743 2.362 -0.129; C 1.115 1.695 1.344; H -2.162 0.732 1.510; H -1.351 2.044 2.434; H -0.802 0.339 2.619; H -1.709 2.045 -0.541; H -0.022 2.503 -0.943; H -0.861 3.292 0.444; H 1.000 2.662 1.853; H 1.460 0.931 2.051; H 1.827 1.795 0.514"}}], "run_times": ["search over shapes, conformers and spins, with the learned potential OrbMol-v2, 2 runs (14 to 15 atoms): 57 to 64 s each on 4 vCPUs (AMD EPYC).", "ωB97X-D3(BJ) relaxations of a neutral species, with its vibrations, and its single points in four functionals and with spin–orbit coupling, and its ions at that structure, its Hartree–Fock orbitals and its dipole in small fields, in PySCF (15 atoms): 433 s on 8 vCPUs (AMD EPYC).", "CCSD(T) in a quadruple-zeta basis, in PySCF, 3 runs (15 atoms): 256 to 1,349 s each on 16 vCPUs (AMD EPYC).", "search over the ions' shapes, conformers and spins, with the learned potential OrbMol-v2, 3 runs (13 to 15 atoms): 30 to 41 s each on 4 vCPUs (AMD EPYC, Intel Xeon).", "ωB97X-D3(BJ) relaxations of a cation, with its vibrations, and its single points in four functionals and with spin–orbit coupling, in PySCF (15 atoms): 322 s on 8 vCPUs (AMD EPYC).", "ωB97X-D3(BJ) relaxations of an anion, in PySCF (15 atoms): 496 s on 8 vCPUs (AMD EPYC).", "ωB97X-D3(BJ) relaxations of a neutral species, with its vibrations, and its single points in four functionals and with spin–orbit coupling, and its ions at that structure, its Hartree–Fock orbitals and its dipole in small fields, in PySCF, 4 runs (1 to 14 atoms): 20 to 789 s each on 4 vCPUs (AMD EPYC).", "CCSD(T) in a quadruple-zeta basis, in PySCF, 5 runs (13 to 14 atoms): 91 to 793 s each on 8 vCPUs (AMD EPYC, Intel Xeon).", "ωB97X-D3(BJ) relaxations of a cation, with its vibrations, and its single points in four functionals and with spin–orbit coupling, in PySCF, 4 runs (1 to 14 atoms): 14 to 277 s each on 4 vCPUs (AMD EPYC, Intel Xeon).", "ωB97X-D3(BJ) relaxations of an anion, in PySCF, 2 runs (13 to 14 atoms): 129 to 507 s each on 4 vCPUs (AMD EPYC).", "CCSD(T) in a quadruple-zeta basis, in PySCF, 6 runs (1 to 2 atoms): 6 to 72 s each on 4 vCPUs (AMD EPYC, Intel Xeon).", "ωB97X-D3(BJ) relaxations of an anion, with its vibrations, and its single points in four functionals and with spin–orbit coupling, in PySCF, 2 runs (1 to 2 atoms): 13 to 316 s each on 4 vCPUs (AMD EPYC, Intel Xeon)."]}